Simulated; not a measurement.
{"material": "amorphous As₁₆Se₈₄", "nominal_atomic_percent": {"As": 16.0, "Se": 84.0}, "how_its_cells_were_made": "A learned potential (a NEP) cooled 6 melts of about 100 atoms (starting temperature 1200 K) at 0.7 K/ps, under 0.3 GPa, and another, PET-MAD, annealed them. VASP, in r²SCAN+rVV10 without spin, then relaxed each glass's atoms and volume at 0 K. The melts were cooled under a load, which was chosen to bring six trial glasses near their measured densities. So fast a quench leaves more disorder than a real glass has, and the composition may really crystallise or unmix.", "cell": "Number 2 of 6. One cell's values scatter about the glass's.", "atoms_in_the_cell": {"As": 16, "Se": 84}, "structure": {"method": "A learned potential's quench, last relaxed in r²SCAN+rVV10 by our DFT code.", "cubic_cell_side_angstrom": 14.459, "positions_angstrom": {"As": [[1.99, 0.57, 12.69], [3.38, 8.97, 12.12], [8.39, 1.73, 0.76], [5.42, 3.69, 11.56], [13.6, 6.47, 7.86], [8.38, 11.52, 0.28], [12.15, 0.5, 7.71], [1.77, 11.91, 10.85], [6.85, 11.41, 7.53], [13.06, 8.94, 10.47], [12.89, 2.29, 1.91], [12.98, 7.7, 3.61], [8.25, 7.98, 0.54], [4.62, 12.82, 13.95], [4.23, 7.22, 4.95], [1.36, 5.53, 4.03]], "Se": [[10.01, 9.81, 10.25], [4.51, 11.92, 7.23], [13.54, 5.6, 4.74], [2.88, 13.81, 9.74], [5.0, 9.92, 1.6], [8.71, 6.6, 4.78], [13.46, 12.21, 4.06], [4.11, 7.8, 1.11], [12.02, 14.06, 4.4], [7.33, 13.51, 8.69], [8.6, 8.74, 8.65], [9.92, 7.81, 2.22], [5.88, 4.68, 9.43], [9.78, 3.05, 3.59], [7.8, 3.48, 12.25], [13.31, 11.73, 0.74], [9.45, 6.11, 14.08], [6.42, 13.23, 2.65], [8.74, 5.61, 11.89], [1.37, 2.85, 9.74], [2.96, 7.95, 6.94], [11.25, 4.09, 1.98], [1.57, 1.3, 0.57], [6.5, 3.21, 0.45], [5.8, 6.29, 1.75], [12.94, 1.8, 13.94], [12.86, 6.23, 0.21], [11.13, 12.81, 8.07], [5.31, 2.75, 2.57], [0.07, 7.08, 10.05], [3.11, 0.1, 1.86], [1.36, 14.36, 8.02], [7.66, 12.14, 4.34], [0.74, 6.44, 0.7], [13.51, 3.27, 9.56], [2.25, 5.88, 7.79], [11.03, 8.01, 11.39], [4.35, 1.3, 6.57], [1.63, 3.37, 3.05], [13.24, 11.57, 12.84], [7.59, 0.19, 13.55], [11.13, 6.65, 7.92], [2.09, 12.44, 2.03], [5.77, 9.05, 5.09], [1.16, 12.94, 4.52], [7.44, 6.25, 6.82], [4.65, 13.62, 5.62], [11.54, 3.34, 12.94], [2.34, 4.38, 5.96], [12.89, 5.22, 12.52], [8.58, 10.08, 3.43], [10.0, 1.4, 7.08], [13.71, 8.76, 7.04], [9.43, 13.18, 13.38], [12.31, 1.3, 9.99], [7.64, 0.79, 2.91], [7.06, 2.66, 8.87], [4.29, 10.4, 3.79], [3.81, 4.6, 2.26], [9.25, 9.72, 13.56], [14.32, 11.77, 9.5], [6.48, 2.31, 6.64], [6.53, 9.72, 9.2], [4.8, 5.71, 12.77], [5.48, 5.39, 5.91], [3.93, 6.91, 10.91], [4.38, 0.47, 12.78], [1.93, 2.94, 12.02], [11.46, 0.38, 2.26], [5.7, 11.79, 12.01], [14.34, 9.49, 12.46], [10.43, 4.67, 8.88], [8.09, 4.7, 3.58], [5.69, 9.58, 12.74], [10.16, 11.45, 2.23], [0.66, 8.76, 1.19], [0.66, 8.82, 3.55], [10.52, 3.62, 6.69], [11.8, 9.94, 1.41], [11.97, 8.85, 5.47], [3.17, 10.08, 10.0], [2.39, 11.98, 13.88], [9.4, 13.06, 9.67], [0.77, 12.26, 7.21]]}}, "density": {"method": "The volume that VASP's r²SCAN+rVV10 gave after the learned potential's quench.", "known_error": "It was about 4% under the measured density in 32 chalcogenide glasses and films.", "g_per_cm3": 4.3}, "thermal_conductivity": {"method": "Calculated by the harmonic theory of Allen and Feldman, in r²SCAN+rVV10 without spin, by our plane-wave PAW DFT code. That relaxed the cell's atoms again at its volume, to 0.003 eV/Å, and found its force constants by perturbation theory, at 300 eV and Γ. They were interpolated to 4×4×4 wavevectors. The long-ranged forces of the Born charges are left out in this cell, where the filled and empty levels at that k-point, which may be a defect's, lie within 0.5 eV, and the levels there are smeared by 0.05 eV. A mode's diffusivity sums its couplings to the others by the heat flux, and we gave that sum's delta function a Gaussian's standard deviation of 0.35 meV, which is four spacings of the lower half of the modes. The modes have Bose–Einstein statistics, and the structure is frozen at every temperature. Anharmonicity, the long free paths of sound waves, any electrons' heat and a film's interfaces are left out.", "known_error": "It usually reads low, and it failed its check on changes. For about 35 chalcogenide glasses and films at room temperature, it gave a median of about 0.75 of the measured value, and 0.6 to 1.15 for eight in ten. Most bulk selenides read about 0.7, as did Ge₂Sb₂Te₅, the best-measured film, while one laboratory's films and two Te-rich glasses mostly read high. It followed the changes among bulk Ge–Ga–Se glasses, but among like tellurides it did worse than assuming none. Other temperatures are unchecked, and many such glasses soften or crystallise below 600 K.", "at_300_k_w_per_m_k": 0.143, "along_x_y_and_z_at_300_k_w_per_m_k": [0.13, 0.148, 0.153], "by_temperature_w_per_m_k": {"100 K": 0.132, "150 K": 0.139, "200 K": 0.141, "250 K": 0.143, "300 K": 0.143, "400 K": 0.144, "500 K": 0.145, "600 K": 0.145}}, "run_times": ["r²SCAN+rVV10 relaxation, perturbation theory and Allen–Feldman sums in our DFT code (100 atoms): 1,103 s on 16 vCPUs (AMD EPYC)."]}